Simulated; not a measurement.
{"formula": "Y4NiCr3O12", "space_group": "P-1", "property": "band gap", "method": {"name": "HSE06, without phonons or spin–orbit coupling", "program": "dft", "known_error": "In our tests on 44 magnetic insulators of 3d metals, HSE06 missed the measured gap, mostly an edge of absorption, by 0.7 eV on average, and was usually too wide."}, "notes": ["The least direct gap is taken within one spin.", "HSE06 can hold up moments and open a false gap in a compound that is really a metal, as many with one d electron or a mixed valence are.", "Coordinates of k are in the reciprocal axes of the conventional cell.", "The remaining notes are on the crystal's structure and ground state.", "r²SCAN+U can choose the wrong magnetic order, or give one to a crystal that really has none."], "structure": {"cell": {"a": 5.229, "b": 5.537, "c": 7.559, "alpha": 90.14, "beta": 90.08, "gamma": 90.07}, "sites": [["Y", "2i", 0.0172, 0.4274, 0.2495], ["Y", "2i", 0.4836, 0.9336, 0.2505], ["Ni", "1a", 0, 0, 0], ["Cr", "1b", 0, 0, 0.5], ["Cr", "1e", 0.5, 0.5, 0], ["Cr", "1h", 0.5, 0.5, 0.5], ["O", "2i", 0.1075, 0.9632, 0.7473], ["O", "2i", 0.1931, 0.6969, 0.4441], ["O", "2i", 0.203, 0.6828, 0.051], ["O", "2i", 0.3079, 0.1982, 0.4455], ["O", "2i", 0.3217, 0.208, 0.0539], ["O", "2i", 0.3934, 0.4626, 0.7511]], "relaxed_in": "r²SCAN+U (U = 2.4 eV on Ni and 1 eV on Cr)", "starting_structure": "a guess, made by putting other elements into another crystal's structure, and relaxing or resizing it with learned potentials"}, "values": {"band_gap_eV": 1.57, "gap_type": "indirect, but nearly direct", "valence_top_at": "zone-boundary point k = (0.5, 0, 0)", "conduction_bottom_at": "zone-boundary point k = (0.5, 0, −0.5)", "least_direct_gap_eV": 1.59, "least_direct_gap_at": "zone-boundary point k = (0.5, 0, 0)", "sizes_of_the_largest_moments_within_atomic_spheres_μB": {"Cr": 2.42, "Ni": 1.68}}, "ground_state": {"method": "r²SCAN+U", "program": "dft", "energy_above_hull_meV_per_atom": 4, "band_gap_eV": 0.22, "magnetic_order": "ferrimagnetic"}, "notes_on_the_results": {"notes": ["Both edges belong to the majority spin."]}, "run_times": {"this_property": ["HSE06 single point with band energies, 2 runs (20 atoms, 32 k-points, spin-polarised): 1.8 min (bands at 7 k-points) and 1.8 min (bands at 4 k-points) on 16 vCPUs (AMD EPYC)."]}}